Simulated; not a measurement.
{"formula": "TiSb(PO4)3", "space_group": "R3c", "property": "effective masses", "method": {"name": "r²SCAN without spin–orbit coupling or phonons, as the bare bands' conductivity masses, averaged over each edge's carriers at 300 K", "program": "The DFT code and BoltzTraP2 26.3.1", "known_error": "In our tests against HSE06 with spin–orbit coupling, r²SCAN's mean masses were 8% off for the electrons of 12 semiconductors and 13% off for the holes of nine, which were mostly too light."}, "notes": ["A carrier's mass is the harmonic mean over directions.", "The distance to the next band is the least at one k-point, among the states within 0.1 eV of the edge.", "A density-of-states mass gives the effective density of states at 300 K, and can lie under the conductivity mass where a band isn't parabolic.", "The remaining notes are on the crystal's structure and ground state.", "In a wide-gap oxide of Ti, V, Nb, Ta, Mo or W, the gap in r²SCAN is typically 0 to 15% below the measured edge of absorption, by our tests."], "values": {"electron_mass_mₑ": 2.9, "electron_masses_by_direction_mₑ": {"in the ab plane": 3.0, "along c": 2.8}, "electron_density_of_states_mass_mₑ": 2.5, "effective_density_of_conduction_states_at_300_K_per_cm3": 9.7e+19, "conduction_bottom_at": "Γ", "distance_to_the_next_conduction_band_eV": 0.0, "hole_mass_mₑ": 2.6, "hole_masses_by_direction_mₑ": {"in the ab plane": 2.0, "along c": 5.8}, "hole_density_of_states_mass_mₑ": 2.6, "effective_density_of_valence_states_at_300_K_per_cm3": 1e+20, "valence_top_at": "Γ", "distance_to_the_next_valence_band_eV": 0.1}, "structure": {"cell": {"a": 8.542, "c": 21.921}, "sites": [["Ti", "6a", 0, 0, 0.0019], ["Sb", "6a", 0, 0, 0.2169], ["P", "18b", 0.0498, 0.3804, 0.277], ["O", "18b", 0.0246, 0.1951, 0.555], ["O", "18b", 0.0323, 0.1926, 0.2715], ["O", "18b", 0.1679, 0.4568, 0.3351], ["O", "18b", 0.1623, 0.4682, 0.6204]], "relaxed_in": "r²SCAN", "starting_structure": "a calculated one from the Materials Project"}, "ground_state": {"method": "r²SCAN", "program": "dft", "energy_above_hull_meV_per_atom": 0, "magnetic_order": "none"}, "run_times": {"this_property": ["r²SCAN single point with band energies, 5 runs (34 atoms, 3×3×3 k-mesh): from 16 s (bands at 19 k-points) to 94 s (bands at 320 k-points) on 16 vCPUs (AMD EPYC), summing to 4.6 min.", "BoltzTraP2, band interpolation and Boltzmann transport (34 atoms, 13 bands, 203 irreducible k-points): 5 s on 4 vCPUs (AMD EPYC).", "Together these used 74 vCPU-minutes."]}}